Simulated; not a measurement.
{"formula": "Rb3KTe2", "space_group": "P-4m2", "property": "relaxed structure and formation energy", "method": {"name": "r²SCAN+rVV10", "program": "dft"}, "notes": ["A learned potential took the relaxation's first steps, and DFT finished it. No distortion of lower symmetry was looked for, except any that an order of spins or orbitals brings, so the crystal may be unstable against one.", "The values with spin–orbit coupling rest on a further run, with no atom moved. All the others leave it out.", "The hull is built from a list of measured and predicted phases of these elements, in the same method. Most of those were relaxed by a learned potential and then loosely by DFT, which in a few left the potential's cell as it was.", "A label such as Rb1 counts that element's sites, in the structure's order.", "The formation energy is relative to bcc Rb, bcc K and trigonal Te.", "Our list of phases has no other structure of this formula, so none was compared.", "The gap in r²SCAN+rVV10 is typically 20 to 30% too narrow, by our tests.", "With spin–orbit coupling a gap in r²SCAN+rVV10 is usually too narrow, so it needn't be nearer the real one than the gap without."], "values": {"formation_energy_eV_per_atom": -1.189, "energy_above_hull_meV_per_atom": 23, "cohesive_energy_eV_per_atom": 2.59, "band_gap_eV": 2.23, "gap_is_direct": false, "least_direct_gap_eV": 2.28, "density_g_per_cm3": 3.09, "volume_Å3_per_atom": 49.28, "magnetic_order": "none", "formation_energy_with_spin_orbit_eV_per_atom": -1.184, "band_gap_with_spin_orbit_eV": 2.07, "least_direct_gap_with_spin_orbit_eV": 2.1, "dimensions_of_bonding": 3, "is_polar": false, "nearest_neighbours_Å": {"K–Te": 3.61, "Rb–Te": 3.61}, "neighbours": {"Rb1": "4 Te at 3.66 Å [RbTe₄ tetrahedron]", "Rb2": "4 Te at 3.66 Å [RbTe₄ tetrahedron]", "Rb3": "4 Te at 3.61 Å [RbTe₄ tetrahedron]", "K": "4 Te at 3.61 Å [KTe₄ tetrahedron]", "Te": "6 Rb (2 at 3.61 and 4 at 3.66 Å) and 2 K at 3.61 Å [TeRb₆K₂ cube]"}, "lowest_mixture_of_other_formulas": [{"formula": "Rb2Te", "space_group": "Pnma", "share_of_atoms": 0.5, "formation_energy_eV_per_atom": -1.198, "structure_is_from": "the Materials Project"}, {"formula": "RbKTe", "space_group": "Pnma", "share_of_atoms": 0.5, "formation_energy_eV_per_atom": -1.225, "structure_is_by_analogy": true}], "energy_above_that_mixture_meV_per_atom": 23}, "structure": {"cell": {"a": 5.936, "c": 8.392}, "sites": [["Rb", "1a", 0, 0, 0], ["Rb", "1b", 0.5, 0.5, 0], ["Rb", "1c", 0.5, 0.5, 0.5], ["K", "1d", 0, 0, 0.5], ["Te", "2g", 0, 0.5, 0.2558]], "relaxed_in": "r²SCAN+rVV10", "before_relaxation": {"source": "a calculated one from the Open Quantum Materials Database", "space_group": "P-4m2", "cell": {"a": 6.004, "c": 8.489}, "sites": [["Rb", "1a", 0, 0, 0], ["Rb", "1b", 0.5, 0.5, 0], ["Rb", "1c", 0.5, 0.5, 0.5], ["K", "1d", 0, 0, 0.5], ["Te", "2g", 0, 0.5, 0.2559]]}}, "notes_on_the_results": {"notes": ["The relaxed crystal is itself among the listed phases, one from OQMD.", "No moments survive from a start with parallel spins.", "The band gap is indirect, from M to Γ. The least direct gap lies at Γ."], "on_the_method": {"known_error": "On compounds with a large volume per atom in our tests, it missed measured formation enthalpies by 0.06 eV per atom and volumes by 1.7% on average. Its competing phases and elements may have used any of our builds. Put on one zero, their energies agreed within 0.13 meV per atom in nine of ten, but about one magnetic run in fifty ended in another state."}}, "run_times": {"relaxation_and_ground_state": ["The learned potential PET-MAD, first guess at the structure, which DFT may not use (6 atoms): 14 s on 4 vCPUs (AMD EPYC).", "r²SCAN+rVV10 single point, 2 runs (6 atoms, 36 k-points): 9 s and 15 s (spin-polarised) on 4 vCPUs (Intel Xeon).", "r²SCAN+rVV10 relaxation (6 atoms, 36 k-points, 6 steps): 19 s on 4 vCPUs (Intel Xeon).", "r²SCAN+rVV10 relaxation (6 atoms, 150 k-points, 2 steps): 8 s on 16 vCPUs (Intel Xeon).", "r²SCAN+rVV10 single point with band energies, 2 runs (6 atoms, 36 k-points): 14 s (bands at 22 k-points) and 31 s (bands at 65 k-points) on 4 vCPUs (Intel Xeon).", "r²SCAN+rVV10+SOC single point with band energies, 2 runs (6 atoms, 36 k-points): 6 s (bands at 10 k-points) and 9 s (with a search for the band edges over many further k-points) on 16 vCPUs.", "Together these used 13 vCPU-minutes."]}}